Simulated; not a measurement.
{"formula": "YbS", "space_group": "Fm-3m", "property": "the band gap in LAK, TASK, mTASK or HLE17, semilocal stand-ins for a hybrid", "method": {"name": "a meta-GGA made for gaps, starting from the crystal as relaxed in r²SCAN", "program": "VASP 6.6.1", "settings": {"functional": "LAK"}, "run_in": "LAK", "in_general": "Each meta-GGA is self-consistent on the ground state's structure and magnetic order, without spin–orbit coupling. In our tests against measured gaps, mean errors for s–p semiconductors and wide-gap insulators were: TASK +0.1 and −0.5 eV, mTASK +0.4 and +0.5, LAK −0.2 and −2.4, HLE17 −0.3 and −1.7, and r²SCAN −0.6 and −2.5. All were low for oxides with empty d shells, and TASK averaged −0.7 in oxides and fluorides. VASP gives the levels, and our own scripts find the band edges. Any check in GPAW calls Libxc through a wrapper of our own for LAK and HLE17, and makes some of its PAW files afresh.", "caveats": ["In an insulator, potentials of this kind put the f levels of Yb too near the Fermi level. So a real gap that involves them usually comes out too small, and is often missing where the shell holds electrons."]}, "notes": ["In an insulator, potentials of this kind put the f levels of Yb too near the Fermi level. So a real gap that involves them usually comes out too small, and is often missing where the shell holds electrons."], "structure": {"cell": {"a": 5.558}, "sites": [["Yb", "4a", 0, 0, 0], ["S", "4b", 0.5, 0.5, 0.5]], "relaxed_in": "r²SCAN", "starting_structure": "a measured one from the Crystallography Open Database"}, "values": {"band_gap_in_LAK_in_eV": 0, "excess_of_the_least_direct_gap_over_the_band_gap_in_LAK_in_eV": null}, "notes_on_the_results": {"notes": ["Band gap in LAK, by VASP, on the structure that r²SCAN gave: none, as the valence and conduction bands overlap, by at least 0.13 eV.", "Band gap in r²SCAN itself, by our DFT code in the ground state: none, as the valence and conduction bands overlap, by at least 0.14 eV."]}, "run_times": {"this_calculation": ["VASP, LAK ground state and band-edge search (2 atoms, 8×8×8 k-mesh): 68 s on 16 vCPUs (AMD EPYC)."]}}